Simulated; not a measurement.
{"formula": "RbTiF4", "space_group": "Cmcm", "property": "orbital make-up of the electronic states", "method": {"name": "r²SCAN+U (U = 1.4 eV on Ti), with Löwdin's projections of the states", "program": "our DFT code", "known_error": "In our tests on eleven compounds of Cr to Ni, VASP's U, which acts on other orbitals than our DFT code's, gave the d states 1 to 9 points more of the valence edge, in one made the lowest empty state another band's, and moved the d states' centre up by up to 0.4 eV and the anion's p down by up to 0.6 in the five where those were compared, while another choice of orbitals often changes a share by 10 to 60% of itself."}, "notes": ["Our DFT code projects the states on free atoms' orbitals, made orthogonal by Löwdin's method, and our own script averages over energy, so counts and shares are approximate.", "A shell's centre is the mean energy of the middle 80% of its filled states, over all its element's atoms, and its marks are the means around their 10% and 90% points. Its count includes its share of the bonds, so a formally empty shell has one too.", "What a shell has below the lowest energy that is counted, as in the 2s bands of N, O and F, is left out, so its count can be short.", "Energies are from the valence-band top, and states are counted down to −12 eV, or −17 for Rb 4p. A shell may have gaps between its marks, so its centre is a mean and needn't be a level. Weight in a distant band can pull a mark far out, and the centre too.", "The U lowers the filled states of the shell that it acts on and raises the empty ones, so these figures depend on its size.", "The shares of the highest filled and the lowest empty state are means over any states that are degenerate with them. Those within 0.3 eV can differ, since a flatter band nearby can outweigh that state.", "The rest of the states lies in shells that aren't named, such as most elements' outer s, or in no orbital, as between the atoms. Most metals' empty p shells aren't projected on, so their neighbours' counts and shares take in part of that weight.", "These states are calculated without spin–orbit coupling, which would split Rb 4p.", "The remaining notes are on the crystal's structure and ground state.", "In our tests on five chlorides and bromides, the gap in r²SCAN with a U was up to 1.5 eV too narrow. We have tested no fluoride, whose gap may be several eV too narrow.", "r²SCAN+U can choose the wrong magnetic order, or give one to a crystal that really has none.", "A U can give moments to a compound with one d electron that really has none, as it does the metal SrVO₃, and VO₂, whose ions really pair."], "caution": "The crystal's structure or ground state is in some doubt; see the notes after the results.", "structure": {"cell": {"a": 4.076, "b": 12.609, "c": 7.955}, "sites": [["Rb", "4c", 0, 0.2721, 0.25], ["Ti", "4a", 0, 0, 0], ["F", "4b", 0, 0.5, 0], ["F", "4c", 0, 0.0346, 0.25], ["F", "8f", 0, 0.1477, 0.5461]], "relaxed_in": "r²SCAN+U (U = 1.4 eV on Ti)", "starting_structure": "a calculated one, made by putting other elements into a structure from the Materials Project or the Crystallography Open Database and relaxing it with the learned potential PET-OMat"}, "values": {"filled_shells": {"Rb 4p": {"electrons_per_atom": 6.0, "centre_eV": -10.67, "lower_mark_eV": -10.8, "upper_mark_eV": -10.3}, "Ti 3d": {"electrons_per_atom": 1.9, "centre_eV": -3.54, "lower_mark_eV": -6.8, "upper_mark_eV": 0.0}, "F 2p": {"electrons_per_atom": 5.7, "centre_eV": -5.55, "lower_mark_eV": -6.7, "upper_mark_eV": -4.7}}, "shares_within_0.3_eV_of_the_valence_band_top_percent": {"Ti 3d": 86, "F 2p": 13, "the rest": 2}, "shares_within_0.3_eV_of_the_conduction_band_bottom_percent": {"Ti 3d": 89, "F 2p": 9, "the rest": 2}, "shares_of_the_highest_filled_state_percent": {"Ti 3d": 84, "F 2p": 15, "the rest": 1}, "shares_of_the_lowest_empty_state_percent": {"Ti 3d": 91, "F 2p": 8, "the rest": 2}}, "ground_state": {"method": "r²SCAN+U", "program": "our DFT code", "energy_above_hull_meV_per_atom": 0, "magnetic_order": "antiferromagnetic"}, "notes_on_the_results": {"notes": ["The highest energy at which Rb 4p holds most of the states is −10.48 eV, and the next band begins 3.00 eV above that.", "The remaining notes are on the crystal's structure and ground state.", "The electrons with a U may settle in several states, and this is the lowest that a search found in this cell."]}, "run_times": {"this_property": ["Our DFT code, r²SCAN+U single point with density of states (24 atoms, 4×4×4 k-mesh, 441-point k-mesh for the density of states, spin-polarised): 54 s on 16 vCPUs (AMD EPYC)."]}}